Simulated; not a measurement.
{"formula": "K2MnZr3S8", "space_group": "R3m", "property": "magnetic ground state among collinear orders", "method": {"name": "r²SCAN+rVV10", "program": "dft", "known_error": "On insulators without a U in our tests, it told rightly whether a magnet has a net moment or is an antiferromagnet in 124 of 135, missed measured ordered moments by 0.4 μB on average, and gave an order to 9 of 22 that really have none. Its competing phases and elements may have used any of our builds. Put on one zero, their energies agreed within 0.13 meV per atom in nine of ten, but about one magnetic run in fifty ended in another state."}, "notes": ["The moments are spins alone, and a site's is that within a sphere whose radius is about 0.4 of its atom's shortest bond.", "Without a U, the gap in r²SCAN+rVV10 of a compound with moments on an open d shell can be several times too narrow.", "The nearest spins form triangles, whose three spins can't all be opposed. So a non-collinear order, which this search leaves out, may be lower."], "caution": "Some of these results are doubtful; see the notes after them.", "structure": {"cell": {"a": 7.421, "c": 23.471}, "sites": [["K", "3a", 0, 0, 0], ["K", "3a", 0, 0, 0.3486], ["Mn", "3a", 0, 0, 0.5045], ["Zr", "9b", 0.1642, 0.8358, 0.8321], ["S", "3a", 0, 0, 0.2243], ["S", "3a", 0, 0, 0.769], ["S", "9b", 0.165, 0.835, 0.1055], ["S", "9b", 0.1698, 0.8302, 0.5608]], "relaxed_in": "r²SCAN+rVV10", "starting_structure": "a calculated one from the Alexandria database"}, "values": {"magnetic_order": "antiferromagnetic", "kind_of_order_is_decided_in_this_method": true, "net_moment_μB_per_formula_unit": 0.0, "site_moments_μB": {"Mn": [4.32, -4.32]}, "list_of_orders": [{"order": "the ground state's order (spins opposed in 2/3 of the Mn–Mn pairs at 7.42 Å and 1/3 at 8.92 Å)", "energy_meV_per_magnetic_atom": -7.6}, {"order": "spins opposed in 2/3 of the Mn–Mn pairs at 7.42 Å and 2/3 at 8.92 Å", "energy_meV_per_magnetic_atom": -7.6}, {"order": "spins opposed in none of the Mn–Mn pairs at 7.42 Å and all at 8.92 Å", "energy_meV_per_magnetic_atom": -0.1}, {"order": "parallel spins", "energy_meV_per_magnetic_atom": 0}]}, "ground_state": {"method": "r²SCAN+rVV10", "program": "dft", "energy_above_hull_meV_per_atom": 21}, "notes_on_the_results": {"notes": ["By their coarse meshes of k-points, the list's energies can be several meV off.", "Spins are opposed in 2/3 of the Mn–Mn pairs at 7.42 Å and in 1/3 at 8.92 Å. The spins form alternating (101) layers, 6.2 Å apart. With its spins parallel, the net moment is 5.00 μB per formula unit, which counts the spin outside the spheres too.", "This is the lowest state found from four collinear starts. The list's distances and energies, per Mn, are from rougher runs with fewer k-points, on the structure relaxed from parallel spins. With the full k-points, and relaxed only where that promised a gain, this state lies 7.4 meV per Mn below parallel spins. Relaxing this order promised next to no gain, so its structure is the one to which the parallel start relaxed."]}}